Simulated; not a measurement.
{"formula": "SnSeS", "space_group": "P3m1", "property": "point defect", "of": {"defect": "Se on Sn's site"}, "method": {"name": "HSE06 supercell at one k-point, with the atoms held where r²SCAN+rVV10 left them after a search in PBEsol, and corrected for its size", "program": "VASP 6.6.1, with our DFT code for the band gap and the permittivities, and pydefect 0.10.1 for the correction"}, "notes": ["Charges from +2 to 0 were calculated, in a supercell of 54 atoms whose images lie 11.2 Å apart. There, at one mean-value k-point, away from Γ, VASP relaxed ten defect structures with PBEsol, and then, with r²SCAN+rVV10, the best at each charge that the defect held. A relaxation stops, often at its first step in the second functional, once it is predicted to gain under 4 meV more in the first or 8 meV in the second, and that gain is counted. One that runs out of steps may have up to 50 meV left. The size correction (after Kumagai and Oba) uses a static permittivity of 6.7 to 19.0 by axis.", "Only the nearest neighbours are listed, so longer bonds may be left out.", "The remaining notes are on the crystal's structure and ground state.", "The gap in r²SCAN+rVV10 is typically 20 to 30% too narrow, by our tests.", "With spin–orbit coupling a gap in r²SCAN+rVV10 is usually too narrow, so it needn't be nearer the real one than the gap without."], "caution": "Some of these results are doubtful; see the notes after them.", "values": {"host_band_gap_eV": 1.62, "stable_charges": [0], "further_charges_may_be_stable": true, "transition_levels": []}, "structure": {"cell": {"a": 3.744, "c": 6.097}, "sites": [["Sn", "1a", 0, 0, 0], ["Se", "1b", "1/3", "2/3", 0.2611], ["S", "1c", "2/3", "1/3", 0.7624]], "relaxed_in": "r²SCAN+rVV10", "starting_structure": "a calculated one from the Materials Project"}, "ground_state": {"method": "r²SCAN+rVV10", "program": "our DFT code", "energy_above_hull_meV_per_atom": 14, "magnetic_order": "none"}, "notes_on_the_results": {"notes": ["VASP then ran HSE06 on one of the defect's structures and on the perfect cell, with the atoms held. Those are the states that were stable in r²SCAN or might become so, and the hybrid hasn't tested any other charge. The valence-band top is the perfect cell's highest level, moved by r²SCAN's step from its k-point to the true top, and the gap of 1.6 eV is HSE06's by our DFT code. These values leave out spin–orbit coupling, which narrows the ground state's gap by 0.12 eV.", "The defect is neutral at every Fermi level, with no level found in the gap. No positive state was found to be stable in the gap. No negative state was found to be stable in the gap.", "Counting from the valence-band top, the study from r²SCAN+rVV10's energies, in the same gap, has no level in the gap.", "At a charge of 0, it has 3 Se at 2.58 Å and 3 S at 2.68 Å, where Sn had 3 S at 2.60 Å and 3 Se at 2.68 Å.", "No run was made at a negative charge, since the search stops where PBEsol shows no level of the defect's own for more electrons, so such a state isn't ruled out.", "The remaining notes are on the crystal's structure and ground state.", "Another structure of this formula, one from OQMD in space group Pmn2_1, lies 9 meV per atom below the crystal."], "on_the_method": {"known_error": "This sort of defect wasn't checked systematically, but donors' levels deeper than 0.1 eV were 0.3 eV from measured ones on average, and anion vacancies' 0.5 eV."}}, "run_times": {"this_property": ["Our DFT code, r²SCAN single point, 2 runs (3 atoms): 6 s (144 k-points) and 11 s (600 k-points) on 4 vCPUs (AMD EPYC).", "Our DFT code, r²SCAN single point with band energies, 3 runs (3 atoms, 144 k-points): from 6 s (bands at 35 k-points) to 8 s (bands at 127 k-points) on 4 vCPUs (AMD EPYC), summing to 20 s.", "Our DFT code, HSE06 single point with band energies (3 atoms, 243 k-points, bands at 5 k-points): 41 s on 16 vCPUs (Intel Xeon).", "Our DFT code, r²SCAN single point with band energies (3 atoms, 288 k-points, bands at 4 k-points): 4 s on 4 vCPUs (Intel Xeon).", "Our DFT code, r²SCAN DFPT Γ-point phonons, permittivity and Born charges with their ground state (3 atoms, 243 k-points, further k-points of its own for the field's response): 44 s on 4 vCPUs (Intel Xeon).", "pydefect, finite-size charge corrections, 5 runs: 2 to 3 s each on 4 vCPUs (AMD EPYC), summing to 13 s.", "Its runs, timed or not, include those on the perfect crystal, and the semilocal search for the defect's structures."]}}